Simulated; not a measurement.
{"formula": "CsBa2SnS4Cl", "space_group": "P2_1/c", "property": "relaxed structure and ground state", "method": {"name": "r²SCAN+D4", "program": "dft", "in_general": "The crystal is relaxed with density functional theory in a plane-wave PAW code, using r²SCAN+D4, with spin. That is r²SCAN, a meta-GGA functional, with the D4 correction for dispersion forces. DFT starts from a learned potential's guess (PET-MAD or PET-OMat) where that lies near the starting structure, and from the starting structure too where the guess goes far. A few collinear magnetic orders are tried wherever a moment survives, and the relaxation keeps the starting symmetry unless such an order lowers it. All this is at 0 K, for perfectly ordered crystals, without zero-point energy, spin–orbit coupling or a Hubbard U. D4 adds an attraction between pairs of atoms, whose strength goes by their elements, their numbers of neighbours and their estimated charges, and a term for triples. For many elements the pairs' strength can change abruptly with the number of neighbours, which put steps of up to 40 meV per atom in the energies of their measured crystals as we scaled the cells. Such steps turned up with Be, Na, Mg, K, Ca, Cr, Mn, Fe, Co, Ni, Rb, Sr, Tc, Ru, Pd, In, Sn, Cs, Ba, Eu, Re, Os, Tl and Pb, though seldom with some of them. Smaller ones, of up to about 7 meV per atom, also turned up with some of the other elements, most often Mo and W."}, "notes": ["The dispersion term of r²SCAN+D4 can change abruptly with an atom's number of neighbours. As we scaled measured crystals' cells, this put steps of up to 7 meV per atom in the energies of some with Sn, and of up to 5 meV per atom in the energies of some with Cs, and of up to 10 meV per atom in the energies of some with Ba. We didn't check this crystal or its elements' references for such a step. One could make its cell and energy wrong."], "structure": {"cell": {"a": 10.005, "b": 8.862, "c": 12.604, "beta": 90.81}, "sites": [["Cs", "4e", 0.0219, 0.0851, 0.3278], ["Ba", "4e", 0.2476, 0.6026, 0.477], ["Ba", "4e", 0.4796, 0.0946, 0.3216], ["Sn", "4e", 0.2582, 0.1878, 0.5992], ["S", "4e", 0.0607, 0.1754, 0.0582], ["S", "4e", 0.2817, 0.1267, 0.7839], ["S", "4e", 0.2839, 0.5381, 0.9991], ["S", "4e", 0.446, 0.1579, 0.0622], ["Cl", "4e", 0.2842, 0.6703, 0.7253]], "relaxed_in": "r²SCAN+D4", "starting_structure": "a measured one from the Crystallography Open Database", "before_relaxation": {"space_group": "P2_1/c", "cell": {"a": 9.946, "b": 8.793, "c": 12.532, "beta": 90.75}, "sites": [["Cs", "4e", 0.0214, 0.0842, 0.3283], ["Ba", "4e", 0.2477, 0.602, 0.4766], ["Ba", "4e", 0.4796, 0.0921, 0.3224], ["Sn", "4e", 0.2576, 0.1886, 0.5996], ["S", "4e", 0.0596, 0.1749, 0.0592], ["S", "4e", 0.2813, 0.1278, 0.7847], ["S", "4e", 0.2826, 0.5386, 0.9997], ["S", "4e", 0.4465, 0.1598, 0.0626], ["Cl", "4e", 0.2836, 0.6718, 0.726]]}}, "values": {"volume_Å3_per_atom": 31.04, "density_g_per_cm3": 4.1, "formation_energy_eV_per_atom": -1.848, "band_gap_eV": 3.15, "least_direct_gap_eV": 3.16, "magnetic_order": "none"}, "measured": ["Measured at 153 K: a = 9.946 Å, b = 8.793 Å, c = 12.532 Å and β = 90.75° (Li et al., Journal of Solid State Chemistry, 2015; COD 1561913). The relaxed volume is 2.0% larger. In the measured cell, the relaxed fractional coordinates put every atom within 0.03 Å of its measured place."], "notes_on_the_results": {"notes": ["Relaxed CsBa₂SnS₄Cl: space group P2_1/c, 36 atoms in the primitive cell, 31.04 Å³ per atom, 4.10 g/cm³", "Neighbours: Cs has 7 S at 3.52 to 4.00 Å, 2 Cl at 3.71 and 3.80 Å and 1 Sn at 3.82 Å. Ba1 has 6 S at 3.15 to 3.27 Å and 2 Cl at 3.20 and 3.78 Å. Ba2 has 6 S at 3.20 to 3.76 Å, 2 Cl at 3.21 and 3.28 Å and 1 Sn at 3.75 Å [1 more S at 4.20 Å]. Sn has 4 S (1 at 2.37, 2 at 2.38 and 1 at 2.40 Å) [SnS₄ tetrahedron, angles 105 to 114°]. S1 has 1 Sn at 2.37 Å, 2 Ba at 3.18 and 3.27 Å and 3 Cs (1 at 3.52, 1 at 3.61 and 1 at 4.00 Å). S2 and S3 have 1 Sn at 2.38 to 2.40 Å, 3 Ba at 3.19 to 3.38 Å and 2 Cs at 3.54 to 3.82 Å. S4 has 1 Sn at 2.38 Å and 4 Ba (3 at 3.15 to 3.33 and 1 at 3.76 Å). Cl has 4 Ba (3 at 3.20 to 3.28 and 1 at 3.78 Å) and 2 Cs at 3.71 and 3.80 Å.", "Formation energy: −1.848 eV per atom, from bcc Cs (space group Im-3m), bcc Ba (space group Im-3m), grey Sn (space group Fd-3m), orthorhombic S₈ (space group Fddd) and Cl₂ molecules.", "Magnetism: no moments survive from a start with parallel spins.", "Band gap (r²SCAN+D4): 3.15 eV, indirect, from Γ to a point near k = (0.01, 0.47, 0.06). The least direct gap is 3.16 eV, at Γ. Here k is in the reciprocal axes of the conventional cell."]}, "run_times": {"this_calculation": ["The learned potential PET-MAD, first guess at the structure, which DFT may not use (36 atoms): 11 s on 4 vCPUs (Intel Xeon).", "r²SCAN+D4 single point, 2 runs (36 atoms): 21 s (12 k-points, spin-polarised) and 31 s (36 k-points) on 16 vCPUs (Intel Xeon).", "r²SCAN+D4 relaxation (36 atoms, 12 k-points, 5 steps): 21 s on 16 vCPUs (Intel Xeon).", "r²SCAN+D4 single point with band energies, 5 runs (36 atoms, 12 k-points): from 23 s (bands at 17 k-points) to 44 s (bands at 34 k-points) on 16 vCPUs (Intel Xeon), summing to 2.5 min.", "Together these used 61 vCPU-minutes."]}}